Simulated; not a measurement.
{"formula": "Y2Mo3O12", "space_group": "Pba2", "property": "point defect", "of": {"defect": "O vacancy", "site_is_one_of": [["O", "4c", 0.0065, 0.3726, 0.4284], ["O", "4c", 0.0224, 0.1951, 0.2166], ["O", "4c", 0.1188, 0.1168, 0.4566], ["O", "4c", 0.1141, 0.3854, 0.0278], ["O", "4c", 0.122, 0.8291, 0.8306], ["O", "4c", 0.1279, 0.9945, 0.0476], ["O", "4c", 0.1446, 0.1807, 0.837], ["O", "4c", 0.1546, 0.665, 0.0419], ["O", "4c", 0.1589, 0.8475, 0.4185], ["O", "4c", 0.1695, 0.6421, 0.6363], ["O", "4c", 0.1823, 0.3746, 0.6427], ["O", "4c", 0.1921, 0.5105, 0.2583]]}, "method": {"name": "HSE06 supercell at one k-point, with the atoms held where r²SCAN left them after a search in PBEsol, and corrected for its size", "program": "VASP 6.6.1, with our DFT code for the band gap and the permittivities, and pydefect 0.10.1 for the correction", "known_error": "Seven anion vacancies' levels were 0.5 eV from measured ones on average."}, "notes": ["In such a compound of Mo, HSE06's gap may be too wide as well as too narrow, and the levels' depths err with it.", "The remaining notes are on the crystal's structure and ground state.", "A real form can lie above another if it is made at high pressure or temperature. DFT can also misrank two forms, as r²SCAN puts rutile above anatase, and hcp Co above bcc.", "In a wide-gap oxide of Ti, V, Nb, Ta, Mo or W, the gap in r²SCAN is typically 0 to 15% below the measured edge of absorption, by our tests."], "caution": "Some of these results are doubtful; see the notes after them.", "values": {"host_band_gap_eV": 5.03, "stable_charges": [2, 1, 0], "further_charges_may_be_stable": true, "transition_levels": [{"charges": "+2/+1", "above_valence_band_eV": 2.78, "below_conduction_band_eV": 2.25}, {"charges": "+1/0", "above_valence_band_eV": 4.23, "below_conduction_band_eV": 0.81}]}, "structure": {"cell": {"a": 10.319, "b": 10.353, "c": 10.601}, "sites": [["Y", "4c", 0.0067, 0.1876, 0], ["Y", "4c", 0.1878, 0.5038, 0.4744], ["Mo", "4c", 0.0026, 0.7937, 0.38], ["Mo", "4c", 0.205, 0.5119, 0.0936], ["Mo", "4c", 0.2422, 0.7563, 0.7368], ["O", "4c", 0.0065, 0.3726, 0.4284], ["O", "4c", 0.0224, 0.1951, 0.2166], ["O", "4c", 0.1188, 0.1168, 0.4566], ["O", "4c", 0.1141, 0.3854, 0.0278], ["O", "4c", 0.122, 0.8291, 0.8306], ["O", "4c", 0.1279, 0.9945, 0.0476], ["O", "4c", 0.1446, 0.1807, 0.837], ["O", "4c", 0.1546, 0.665, 0.0419], ["O", "4c", 0.1589, 0.8475, 0.4185], ["O", "4c", 0.1695, 0.6421, 0.6363], ["O", "4c", 0.1823, 0.3746, 0.6427], ["O", "4c", 0.1921, 0.5105, 0.2583]], "relaxed_in": "r²SCAN", "starting_structure": "a measured one from the Crystallography Open Database"}, "ground_state": {"method": "r²SCAN", "program": "our DFT code", "energy_above_hull_meV_per_atom": 7, "magnetic_order": "none"}, "notes_on_the_results": {"notes": ["Charges from +2 to 0 were calculated, in a supercell of 68 atoms whose images lie 10.3 Å apart. There, at one mean-value k-point, away from Γ, VASP relaxed eight defect structures with PBEsol, and then, with r²SCAN, the best at each charge that the defect held. A relaxation stops, often at its first step in the second functional, once it is predicted to gain under 4 meV more in the first or 8 meV in the second, and that gain is counted. One that runs out of steps may have up to 50 meV left. The size correction (after Kumagai and Oba) uses a static permittivity of 8.2 to 8.4 by axis. Of the twelve sites that O has, only three were calculated.", "VASP then ran HSE06 on three of the defect's structures and on the perfect cell, with the atoms held. Those are the states that were stable in r²SCAN or might become so, and the hybrid hasn't tested any other charge. The valence-band top is the perfect cell's highest level, moved by r²SCAN's step from its k-point to the true top, and the gap of 5.0 eV is HSE06's by our DFT code.", "As the Fermi level rises through the gap, the defect's charge goes from +2 to +1, then 0. (+2/+1) lies 2.78 eV above the valence-band top and 2.25 eV below the conduction-band bottom. (+1/0) lies 4.23 eV above the valence-band top and 0.81 eV below the conduction-band bottom. No negative state was found to be stable in the gap.", "Counting from the valence-band top, the study from r²SCAN's energies, in the same gap, has (+2/+1) at 2.90 eV; (+1/0) at 4.19 eV.", "At a charge of +2, one O atom nearby moves 2.6 Å, into the empty site (so that the vacancy is then on that atom's site), and then has 1 Mo at 1.74 Å. At a charge of +1, with one unpaired electron and 83% of the atoms' spin on one Mo, one O atom nearby moves 2.9 Å, into the empty site (so that the vacancy is then on that atom's site), and then has 1 Mo at 1.84 Å and 2 Y at 2.31 to 2.37 Å. At a charge of 0, its nearest Mo (at first 1.80 Å away) moves about 0.1 Å outwards.", "At a charge of +2, HSE06 leaves a force of 0.7 eV/Å, net of any in the perfect cell, on an atom, so that state might gain up to some tenths of an eV by relaxing.", "It didn't settle on every site, so a lower one may have been missed. No run was made at a negative charge, since the search stops where PBEsol shows no level of the defect's own for more electrons, so such a state isn't ruled out.", "At a charge of +2 and +1 the vacancy has moved from the site that is named to a neighbouring one, which may be of another kind. Only the nearest neighbours are listed, so longer bonds may be left out.", "The remaining notes are on the crystal's structure and ground state.", "The crystal lies 7 meV per atom above another structure of this formula, one built by analogy with a form of Sm₂Mo₃O₁₂, in space group C2/c."]}, "run_times": {"this_property": ["Our DFT code, r²SCAN single point (68 atoms, 3×3×3 k-mesh): 26 s on 16 vCPUs (AMD EPYC).", "Our DFT code, HSE06 single point with band energies (68 atoms, 4 k-points, bands at 2 k-points): 5.6 min on 32 vCPUs (AMD EPYC).", "Our DFT code, r²SCAN single point with band energies (68 atoms, 3×3×3 k-mesh, bands at 4 k-points): 28 s on 16 vCPUs (AMD EPYC).", "Our DFT code, r²SCAN DFPT Γ-point phonons, permittivity and Born charges with their ground state (68 atoms, 3×3×3 k-mesh, further k-points of its own for the field's response): 20 min on 16 vCPUs (AMD EPYC).", "pydefect, finite-size charge corrections, 10 runs: 2 to 3 s each on 4 vCPUs, summing to 27 s.", "Its runs, timed or not, include those on the perfect crystal, and the semilocal search for the defect's structures."]}}